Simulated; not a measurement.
{"formula": "ScRuCu2", "space_group": "P4/mmm", "property": "relaxed structure and formation energy", "method": {"name": "r²SCAN", "program": "dft", "known_error": "On alloys and other crystals with few anions or none in our tests, it missed measured formation enthalpies by 0.05 eV per atom and volumes by 1.5% on average. Its competing phases and elements may have used any of our builds. Put on one zero, their energies agreed within 0.13 meV per atom in nine of ten, but about one magnetic run in fifty ended in another state."}, "notes": ["A learned potential took the relaxation's first steps, and DFT finished it. No distortion of lower symmetry was looked for, except any that an order of spins or orbitals brings, so the crystal may be unstable against one.", "The hull is built from a list of measured and predicted phases of these elements, in the same method. Most of those were relaxed by a learned potential and then loosely by DFT, which in a few left the potential's cell as it was.", "In our tests the cohesive energies of 22 transition metals missed by 0.4 eV per atom on average, and a compound carries its elements' errors in proportion.", "The states at the Fermi level are averaged over about 0.1 eV.", "The formation energy is relative to hcp Sc (ferromagnetic in r²SCAN, unlike the real metal; the moments lower that metal by about 40 meV per Sc atom), hcp Ru and fcc Cu.", "Our list of phases has no other structure of this formula, so none was compared.", "The calculation leaves out spin–orbit coupling, which is strong on Ru, and can change or remove the moments, and with them the order and any gap.", "r²SCAN can give a metal moments that are too large, or that the real one lacks, and can choose the wrong order."], "structure": {"cell": {"a": 3.754, "c": 3.966}, "sites": [["Sc", "1a", 0, 0, 0], ["Ru", "1c", 0.5, 0.5, 0], ["Cu", "2e", 0, 0.5, 0.5]], "relaxed_in": "r²SCAN", "before_relaxation": {"source": "a calculated one from the Alexandria database", "space_group": "P4/mmm", "cell": {"a": 3.79, "c": 4.004}, "sites": [["Sc", "1a", 0, 0, 0], ["Ru", "1c", 0.5, 0.5, 0], ["Cu", "2e", 0, 0.5, 0.5]]}}, "values": {"formation_energy_eV_per_atom": -0.196, "energy_above_hull_meV_per_atom": 89, "cohesive_energy_eV_per_atom": 4.72, "band_gap_eV": 0.0, "states_at_fermi_level_per_eV_per_atom": 0.51, "unenhanced_sommerfeld_coefficient_mJ_per_K2_per_mol_of_atoms": 1.21, "density_g_per_cm3": 8.11, "volume_Å3_per_atom": 13.97, "magnetic_order": "ferromagnetic", "kind_of_order_is_decided_in_this_method": true, "net_moment_μB_per_formula_unit": 0.53, "dimensions_of_bonding": 3, "is_polar": false, "nearest_neighbours_Å": {"Cu–Cu": 2.65, "Sc–Ru": 2.65}, "neighbours": {"Sc": "4 Ru at 2.65 Å and 8 Cu at 2.73 Å [cuboctahedron]", "Ru": "4 Sc at 2.65 Å and 8 Cu at 2.73 Å [cuboctahedron]", "Cu": "4 Cu at 2.65 Å, 4 Sc at 2.73 Å and 4 Ru at 2.73 Å [cuboctahedron]"}, "shortest_distances_of_other_pairs_Å": {"Sc–Sc": 3.75, "Ru–Ru": 3.75}, "lowest_mixture_of_other_formulas": [{"formula": "Cu", "share_of_atoms": 0.464}, {"formula": "Sc6Ru5Cu", "space_group": "Immm", "share_of_atoms": 0.429, "formation_energy_eV_per_atom": -0.565, "structure_is_from": "Alexandria"}, {"formula": "ScRu2", "space_group": "P6_3/mmc", "share_of_atoms": 0.107, "formation_energy_eV_per_atom": -0.404, "structure_is_from": "the Materials Project"}], "energy_above_that_mixture_meV_per_atom": 89}, "run_times": {"relaxation_and_ground_state": ["The learned potential PET-MAD, first guess at the structure, which DFT may not use (4 atoms): 13 s on 4 vCPUs (AMD EPYC).", "r²SCAN single point, 8 runs: from 7 s (4 atoms, 150 k-points, spin-polarised) to 31 s (8 atoms, 320 k-points, spin-polarised, light settings) on 4 vCPUs (Intel Xeon), summing to 2.4 min.", "r²SCAN single point, 3 runs (spin-polarised): from 36 s (16 atoms, 160 k-points, light settings) to 90 s (16 atoms, 1,152 k-points) on 16 vCPUs (Intel Xeon), summing to 2.8 min.", "r²SCAN relaxation (4 atoms, 640 k-points, spin-polarised, 5 steps): 24 s on 4 vCPUs (Intel Xeon).", "r²SCAN relaxation, 3 runs (spin-polarised): from 14 s (4 atoms, 4,608 k-points, 4 steps) to 3.4 min (16 atoms, 1,152 k-points, 5 steps) on 16 vCPUs (Intel Xeon), summing to 4.1 min.", "r²SCAN single point, 3 runs (8 atoms, spin-polarised, light settings): from 35 s (300 k-points) to 74 s (384 k-points) on 4 vCPUs (Intel Xeon), summing to 2.7 min.", "r²SCAN single point with band energies (4 atoms, 4,608 k-points, bands at 343 k-points, spin-polarised): 35 s on 16 vCPUs (Intel Xeon).", "Together these used 2.4 vCPU-hours."]}}